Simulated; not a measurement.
{"series": "Responses to fields and strains: ZrO2 with 2n La on cation sites, n Ti on cation sites and n anion vacancies, in a cell of 32 formula units, stress-free", "what_changes": "the number n", "about": "These values are gathered from the members' own records, and the series may have further members that aren't given here. A pair of members is compared in the methods that have both. The methods disagree on it if two put it in opposite orders, each by more than any stated margin, and it's otherwise too close to tell if one is within that margin. Signs are counted likewise. A percentage is null where the mean size is within the margin. Agreement between methods doesn't show that they're right.", "quantities": [{"quantity": "the polar phase's mean static permittivity", "methods_and_checks": ["DFT, for one domain at 0 K, from structures that the learned potential PET-MAD proposed. Each functional has its own relaxations. Against measurements, the static permittivity of stress-free cells in r²SCAN+rVV10 had errors of −31 to +145% (8 values) in HfO2 and its alloys and −11 to +27% (6 values) in ZrO2 and its alloys."], "members": [{"member": "n = 0 (Zr32O64)", "r²SCAN+rVV10": 25.0, "r²SCAN": 25.8, "PBEsol": 26.4, "LDA": 24.5, "HSE06": 24.8}, {"member": "n = 1 (Zr29La2TiO63)", "r²SCAN+rVV10": 27.5, "r²SCAN": 28.4, "PBEsol": 28.9, "LDA": 27.1, "HSE06": 27.1}, {"member": "n = 2 (Zr26La4Ti2O62)", "note": "In every method the polar cell lies 41 to 42% of the way from the pure phase to the tetragonal phase, so its piezoelectric constants can be far from an undistorted one's. The polar phase's ions don't respond linearly to fields of ±1 MV/cm in r²SCAN+rVV10, so its linear values may hold only for much smaller ones.", "r²SCAN+rVV10": 37.5, "r²SCAN": 38.7, "HSE06": 37.7}], "agreement": {"margin": 0.4, "all methods": {"on_each_member's_sign": {"agree": 3, "disagree": 0}, "on_each_pair's_order": {"agree": 3, "disagree": 0}}, "r²SCAN against r²SCAN+rVV10": {"on_each_member's_sign": {"agree": 3, "disagree": 0}, "on_each_pair's_order": {"agree": 3, "disagree": 0}, "mean_difference": 0.967, "mean_absolute_difference_as_percent_of_the_mean_size": 3.2, "mean_absolute_difference_in_changes_between_members_as_percent_of_their_mean_size": 3.2}, "HSE06 against r²SCAN+rVV10": {"on_each_member's_sign": {"agree": 3, "disagree": 0}, "on_each_pair's_order": {"agree": 3, "disagree": 0}, "mean_difference": -0.133, "mean_absolute_difference_as_percent_of_the_mean_size": 0.9, "mean_absolute_difference_in_changes_between_members_as_percent_of_their_mean_size": 4.8}, "PBEsol against r²SCAN+rVV10": {"on_each_member's_sign": {"agree": 2, "disagree": 0}, "on_each_pair's_order": {"agree": 1, "disagree": 0}, "mean_difference": 1.4, "mean_absolute_difference_as_percent_of_the_mean_size": 5.3, "mean_absolute_difference_in_changes_between_members_as_percent_of_their_mean_size": 0.0}, "LDA against r²SCAN+rVV10": {"on_each_member's_sign": {"agree": 2, "disagree": 0}, "on_each_pair's_order": {"agree": 1, "disagree": 0}, "mean_difference": -0.45, "mean_absolute_difference_as_percent_of_the_mean_size": 1.7, "mean_absolute_difference_in_changes_between_members_as_percent_of_their_mean_size": 4.0}}}, {"quantity": "the polar phase's e33, in C/m²", "methods_and_checks": ["DFT, for one domain at 0 K, from structures that the learned potential PET-MAD proposed. Each functional has its own relaxations. Signs are for an axis along the polarisation, as counted from the fluorite structure. This quantity wasn't checked against measurements in HfO2 or ZrO2."], "members": [{"member": "n = 0 (Zr32O64)", "r²SCAN+rVV10": -1.66, "r²SCAN": -1.48, "PBEsol": -1.56, "LDA": -1.78, "HSE06": -1.41}, {"member": "n = 1 (Zr29La2TiO63)", "r²SCAN+rVV10": -1.86, "r²SCAN": -1.73, "PBEsol": -1.66, "LDA": -1.85, "HSE06": -1.52}, {"member": "n = 2 (Zr26La4Ti2O62)", "note": "In every method the polar cell lies 41 to 42% of the way from the pure phase to the tetragonal phase, so its piezoelectric constants can be far from an undistorted one's. The polar phase's ions don't respond linearly to fields of ±1 MV/cm in r²SCAN+rVV10, so its linear values may hold only for much smaller ones.", "r²SCAN": 0.0, "HSE06": 0.19}]}, {"quantity": "the polar phase's d33 with its plane clamped, in pm/V", "methods_and_checks": ["DFT, for one domain at 0 K, from structures that the learned potential PET-MAD proposed. Each functional has its own relaxations. Signs are for an axis along the polarisation, as counted from the fluorite structure. This quantity wasn't checked against measurements in HfO2 or ZrO2."], "members": [{"member": "n = 0 (Zr32O64)", "r²SCAN+rVV10": -4.43, "r²SCAN": -3.9, "PBEsol": -4.29, "LDA": -4.76, "HSE06": -3.56}, {"member": "n = 1 (Zr29La2TiO63)", "r²SCAN+rVV10": -5.43, "r²SCAN": -5.05, "PBEsol": -4.92, "LDA": -5.28, "HSE06": -4.2}, {"member": "n = 2 (Zr26La4Ti2O62)", "note": "In every method the polar cell lies 41 to 42% of the way from the pure phase to the tetragonal phase, so its piezoelectric constants can be far from an undistorted one's. The polar phase's ions don't respond linearly to fields of ±1 MV/cm in r²SCAN+rVV10, so its linear values may hold only for much smaller ones.", "r²SCAN": 2.12, "HSE06": 4.75}]}, {"quantity": "the tetragonal phase's mean static permittivity", "methods_and_checks": ["DFT, for one domain at 0 K, from structures that the learned potential PET-MAD proposed. Each functional has its own relaxations. Against measurements, the static permittivity of stress-free cells in r²SCAN+rVV10 had errors of −31 to +145% (8 values) in HfO2 and its alloys and −11 to +27% (6 values) in ZrO2 and its alloys."], "members": [{"member": "n = 0 (Zr32O64)", "r²SCAN+rVV10": 48.7, "r²SCAN": 56.8, "PBEsol": 51.5, "LDA": 40.2, "HSE06": 52.3}, {"member": "n = 1 (Zr29La2TiO63)", "note": "In r²SCAN and HSE06 the tetragonal cell has distorted with the cell's own period, and only 79% of the Hf and Zr that could have eight bonds keep them. That can halve its permittivity.", "r²SCAN+rVV10": 40.7, "r²SCAN": 43.3, "PBEsol": 44.6, "LDA": 39.6, "HSE06": 41.5}, {"member": "n = 2 (Zr26La4Ti2O62)", "note": "In every method the tetragonal cell has distorted with the cell's own period, and only 41 to 51% of the Hf and Zr that could have eight bonds keep them. That can halve its permittivity.", "r²SCAN+rVV10": 35.4, "r²SCAN": 36.4, "PBEsol": 36.7, "LDA": 33.8, "HSE06": 35.4}], "agreement": {"margin": 0.4, "all methods": {"on_each_member's_sign": {"agree": 3, "disagree": 0}, "on_each_pair's_order": {"agree": 3, "disagree": 0}}, "r²SCAN against r²SCAN+rVV10": {"on_each_member's_sign": {"agree": 3, "disagree": 0}, "on_each_pair's_order": {"agree": 3, "disagree": 0}, "mean_difference": 3.9, "mean_absolute_difference_as_percent_of_the_mean_size": 9.4, "mean_absolute_difference_in_changes_between_members_as_percent_of_their_mean_size": 53.4}, "PBEsol against r²SCAN+rVV10": {"on_each_member's_sign": {"agree": 3, "disagree": 0}, "on_each_pair's_order": {"agree": 3, "disagree": 0}, "mean_difference": 2.67, "mean_absolute_difference_as_percent_of_the_mean_size": 6.4, "mean_absolute_difference_in_changes_between_members_as_percent_of_their_mean_size": 19.5}, "LDA against r²SCAN+rVV10": {"on_each_member's_sign": {"agree": 3, "disagree": 0}, "on_each_pair's_order": {"agree": 3, "disagree": 0}, "mean_difference": -3.73, "mean_absolute_difference_as_percent_of_the_mean_size": 9.0, "mean_absolute_difference_in_changes_between_members_as_percent_of_their_mean_size": 55.6}, "HSE06 against r²SCAN+rVV10": {"on_each_member's_sign": {"agree": 3, "disagree": 0}, "on_each_pair's_order": {"agree": 3, "disagree": 0}, "mean_difference": 1.47, "mean_absolute_difference_as_percent_of_the_mean_size": 3.5, "mean_absolute_difference_in_changes_between_members_as_percent_of_their_mean_size": 27.1}}}, {"quantity": "the monoclinic phase's mean static permittivity", "methods_and_checks": ["DFT, for one domain at 0 K, from structures that the learned potential PET-MAD proposed. Each functional has its own relaxations. Against measurements, the static permittivity of stress-free cells in r²SCAN+rVV10 had errors of −31 to +145% (8 values) in HfO2 and its alloys and −11 to +27% (6 values) in ZrO2 and its alloys."], "members": [{"member": "n = 0 (Zr32O64)", "r²SCAN+rVV10": 19.8, "r²SCAN": 20.1, "PBEsol": 20.6, "LDA": 19.5, "HSE06": 19.2}, {"member": "n = 1 (Zr29La2TiO63)", "r²SCAN+rVV10": 20.8, "r²SCAN": 21.3, "PBEsol": 21.7, "LDA": 20.3, "HSE06": 20.6}, {"member": "n = 2 (Zr26La4Ti2O62)", "r²SCAN+rVV10": 23.1, "r²SCAN": 23.7, "PBEsol": 24.1, "LDA": 22.7, "HSE06": 22.8}], "agreement": {"margin": 0.2, "all methods": {"on_each_member's_sign": {"agree": 3, "disagree": 0}, "on_each_pair's_order": {"agree": 3, "disagree": 0}}, "r²SCAN against r²SCAN+rVV10": {"on_each_member's_sign": {"agree": 3, "disagree": 0}, "on_each_pair's_order": {"agree": 3, "disagree": 0}, "mean_difference": 0.467, "mean_absolute_difference_as_percent_of_the_mean_size": 2.2, "mean_absolute_difference_in_changes_between_members_as_percent_of_their_mean_size": 9.1}, "PBEsol against r²SCAN+rVV10": {"on_each_member's_sign": {"agree": 3, "disagree": 0}, "on_each_pair's_order": {"agree": 3, "disagree": 0}, "mean_difference": 0.9, "mean_absolute_difference_as_percent_of_the_mean_size": 4.2, "mean_absolute_difference_in_changes_between_members_as_percent_of_their_mean_size": 6.1}, "LDA against r²SCAN+rVV10": {"on_each_member's_sign": {"agree": 3, "disagree": 0}, "on_each_pair's_order": {"agree": 3, "disagree": 0}, "mean_difference": -0.4, "mean_absolute_difference_as_percent_of_the_mean_size": 1.9, "mean_absolute_difference_in_changes_between_members_as_percent_of_their_mean_size": 6.1}, "HSE06 against r²SCAN+rVV10": {"on_each_member's_sign": {"agree": 3, "disagree": 0}, "on_each_pair's_order": {"agree": 3, "disagree": 0}, "mean_difference": -0.367, "mean_absolute_difference_as_percent_of_the_mean_size": 1.7, "mean_absolute_difference_in_changes_between_members_as_percent_of_their_mean_size": 12.1}}}]}